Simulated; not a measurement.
{"material": "amorphous SiO₂/largely crystalline HfO₂ with an oxide layer of 75% Pm and 25% Sn", "family": "dipole layers between amorphous silica and largely crystalline hafnia", "design": {"dopant": "Sn", "codopant": "Pm", "share": 75}, "added_cations_1e14_per_cm2": {"Pm": 5.44, "Sn": 1.81}, "method": "Learned potentials made this structure. NEP89 quenched the two films, and PET-MAD relaxed them, and then, with every mass set to 25 u, melted the middle of the stack at 5000 K, held it at 3200 K for 4.5 ps, cooled it to 1400 K in 9 ps and then to 100 K, and relaxed it. r²SCAN in our DFT code at 500 eV (PAW, Γ point, dipole correction) then relaxed it for up to 12 steps, towards 0.12 eV/Å. Atoms tagged 0 stayed where the potentials put them, and those tagged 2 moved as one body. The undoped stacks' and crystalline oxides' values were calculated beforehand in our DFT code, with the same PAW files. A threshold shift is the vacuum step of a blank, which is the same stack with a layer of HfO₂, less this stack's. The learned potential is poor for open 4f shells, so it melted La in place of Pm, and only the DFT relaxation tells the two apart. There Pm is trivalent, with its 4f electrons held in the core, so their levels are left out of the gap.", "check_against_measurements": "This method missed its check: for six elements, differences between mean shifts were 0.32 V off, where 0.25 was allowed and predicting no change gives 0.44. That supports a large change's direction, and not its size. The other quantities are unchecked. No measured shift was compared for Pm. No measured shift was compared for Sn.", "limits": "There is no silicon channel, gate metal or fixed charge, and the layer was put at the interface by hand. The potentials have no explicit long-range electrostatics. PET-MAD's energies favour large dipoles more than r²SCAN's do, so it probably exaggerates differences between layers. The slab's free faces can set its gap. The melt's height is fixed by an assumed volume for each oxide, which the added thickness mostly repeats.", "note": "This is one small glass. Its step scatters from glass to glass by 0.6 to 1.2 V, depending on the layer, so only the mean of many is a prediction. A state's shares are as our DFT code divides it among the atoms, and another division would give other shares.", "caution": "Some of these results are doubtful; see the notes after them.", "zero_of_the_shifts": "The blank only adds HfO₂ to HfO₂, which should shift nothing, yet its vacuum step lies 0.26 ± 0.05 V from that of the stack with no layer, for an unknown cause. So the zero of these shifts is unsure by about that much, and those from the blank were mostly more negative than the measured ones.", "threshold_shift_of_all_cells_V": {"mean": -0.425, "standard_error": 0.08, "cells": 123, "mean_from_the_stack_with_no_layer": -0.168}, "r2SCAN": {"vacuum_step_hafnia_less_silica_eV": -1.098, "slab_gap_eV": 3.681, "highest_filled_state_shares": {"O": 0.93, "Si": 0.0, "Hf": 0.05, "Sn": 0.0, "Pm": 0.02}, "lowest_empty_state_shares": {"O": 0.6, "Si": 0.06, "Hf": 0.04, "Sn": 0.23, "Pm": 0.08}, "threshold_shift_V": -0.073, "largest_force_left_eV_per_angstrom": 0.489, "dopants": {"Pm": {"effective_coordination_number": 5.41, "oxygen_bond_angstrom": 2.372, "share_of_its_oxygens_on_Si": 0.43, "share_of_its_oxygens_on_Hf": 0.54}, "Sn": {"effective_coordination_number": 5.08, "oxygen_bond_angstrom": 2.037, "share_of_its_oxygens_on_Si": 0.5, "share_of_its_oxygens_on_Hf": 0.3}}, "Si_O_Si_bridges": 42, "oxygens_on_one_Si": 12, "O_O_bonds": 0}, "structure_from_the_learned_potentials": {"cell_angstrom": [10.5, 10.5, 29.0], "elements": "O O O O O Si Si O O O O O O O Si O O Si O O O Si Si Si Si O O Si O O O Si O Si O O O O O O O Si O O O Si O Si O O Si Si O O Si O Si O O Si Si O O O Si O Si O O Si O Si Hf Hf Hf Hf Hf O O O O Hf O O Hf O Hf Hf Hf O O O O Hf O Hf O O O O O O O O O O O O O O O Hf Hf O Hf O Hf O O O Hf O Hf O O O O Hf O Hf O Hf Hf Hf O O O O O O O O O Hf O Sn O Sn Pm Pm O O O O Pm Pm O O O O Pm O Pm O O", "tags": "111011110011111000011110100010110000011011011000010000010010110001100001212121212122212122111222111222212211211212212212111122111111212212212211111111111111111111111", "positions_angstrom": [[5.326, 6.164, 11.82], [2.614, 9.916, 10.489], [2.012, 4.59, 9.96], [6.349, 4.383, 5.61], [6.789, 9.068, 8.987], [4.305, 5.236, 12.691], [1.495, 5.494, 11.263], [4.677, 3.662, 12.304], [3.03, 7.819, 5.962], [0.044, 4.913, 8.341], [0.078, 0.481, 9.592], [9.144, 3.931, 14.095], [8.06, 0.694, 9.767], [6.506, 4.271, 10.479], [10.182, 0.635, 13.192], [4.617, 9.996, 6.131], [5.6, 1.878, 5.616], [1.66, 4.864, 8.397], [2.139, 3.711, 7.365], [2.786, 5.508, 12.23], [7.911, 6.386, 11.398], [8.442, 2.608, 14.752], [2.615, 9.81, 8.908], [7.954, 4.515, 5.874], [6.56, 5.892, 10.739], [3.749, 8.804, 8.311], [10.024, 2.492, 7.296], [2.183, 3.877, 5.744], [4.524, 2.462, 10.059], [4.959, 3.397, 7.69], [1.268, 0.976, 13.31], [0.016, 4.774, 13.776], [3.728, 3.622, 5.314], [8.817, 10.15, 6.011], [9.662, 0.844, 5.279], [1.021, 2.878, 5.148], [1.15, 9.013, 8.309], [7.941, 2.829, 16.265], [6.375, 6.547, 9.249], [2.187, 6.271, 7.802], [10.393, 6.331, 14.245], [5.672, 3.068, 11.126], [5.723, 0.973, 8.089], [9.202, 8.818, 9.894], [3.139, 0.947, 8.446], [6.803, 7.678, 8.161], [1.872, 5.429, 5.335], [10.202, 9.527, 8.793], [5.679, 7.827, 6.992], [9.639, 1.448, 14.573], [5.149, 3.364, 6.062], [10.038, 2.383, 5.668], [9.385, 9.998, 7.512], [8.171, 4.303, 7.49], [5.798, 0.552, 6.507], [0.289, 4.755, 12.143], [9.48, 3.697, 8.238], [8.848, 3.365, 5.128], [0.928, 6.925, 10.896], [4.233, 8.568, 6.797], [7.734, 9.664, 10.121], [9.344, 2.973, 9.693], [7.244, 10.468, 6.127], [8.555, 5.945, 5.358], [9.135, 7.288, 6.077], [6.541, 1.814, 11.519], [4.493, 1.957, 8.51], [8.223, 7.359, 7.436], [0.26, 7.228, 6.255], [1.817, 6.752, 6.29], [8.934, 8.699, 5.276], [9.415, 1.444, 10.234], [1.013, 1.315, 23.436], [5.216, 4.804, 19.692], [3.608, 3.066, 22.351], [10.425, 8.057, 19.732], [8.856, 6.565, 22.327], [3.915, 3.004, 20.26], [2.491, 4.814, 22.055], [3.913, 6.627, 20.229], [7.736, 4.816, 22.043], [2.626, 2.913, 18.644], [4.979, 3.07, 23.824], [7.421, 10.06, 23.861], [6.273, 1.314, 23.447], [9.44, 10.029, 20.14], [3.609, 6.567, 22.348], [7.799, 3.09, 18.323], [8.854, 10.065, 22.326], [2.165, 3.063, 23.872], [6.386, 3.019, 19.863], [1.232, 6.452, 20.279], [1.732, 3.522, 16.982], [6.273, 4.815, 23.444], [10.223, 3.065, 23.802], [1.017, 4.813, 23.437], [3.67, 2.816, 15.391], [9.871, 9.586, 13.318], [1.048, 3.297, 19.807], [5.018, 1.322, 21.865], [5.018, 8.316, 21.864], [7.422, 6.566, 23.858], [2.164, 6.566, 23.864], [3.972, 8.105, 18.116], [7.737, 8.315, 22.04], [10.265, 1.319, 21.846], [8.95, 4.788, 18.18], [9.044, 6.562, 20.169], [10.266, 8.319, 21.848], [6.545, 8.633, 18.057], [3.928, 10.059, 20.016], [6.275, 8.313, 23.442], [7.681, 6.449, 18.105], [7.421, 3.066, 23.86], [1.017, 8.316, 23.435], [3.579, 4.807, 18.418], [3.606, 10.068, 22.347], [4.977, 10.068, 23.819], [6.432, 4.695, 18.028], [2.162, 10.066, 23.868], [2.914, 10.001, 17.928], [7.268, 6.827, 16.275], [5.298, 1.277, 19.744], [6.564, 10.084, 20.148], [10.224, 6.566, 23.802], [4.977, 6.567, 23.824], [9.072, 3.087, 20.135], [5.266, 8.338, 19.72], [0.483, 6.306, 18.058], [2.539, 6.646, 18.623], [6.358, 6.58, 19.697], [10.352, 4.98, 19.678], [8.854, 3.066, 22.328], [10.402, 1.486, 19.742], [2.49, 1.318, 22.052], [10.266, 4.814, 21.85], [9.117, 1.289, 18.25], [2.492, 8.319, 22.054], [5.016, 4.82, 21.864], [9.146, 8.359, 18.099], [10.221, 10.071, 23.801], [7.737, 1.315, 22.049], [7.285, 9.487, 11.658], [7.9, 10.063, 18.645], [1.505, 9.863, 16.388], [6.436, 0.361, 12.911], [4.3, 5.507, 14.3], [2.864, 4.654, 15.58], [1.489, 1.587, 15.591], [5.436, 8.087, 15.843], [4.474, 0.615, 13.03], [2.536, 6.466, 16.398], [6.409, 9.831, 14.638], [1.559, 8.604, 18.721], [5.448, 1.415, 15.873], [2.905, 1.269, 11.691], [3.996, 1.468, 18.119], [1.533, 1.047, 18.629], [1.293, 4.019, 14.44], [6.612, 1.136, 18.065], [9.628, 7.549, 12.143], [9.596, 1.398, 11.858], [0.375, 7.771, 16.22], [4.195, 10.063, 16.371], [7.131, 1.966, 14.052]]}, "structure_after_r2SCAN": {"cell_angstrom": [10.5, 10.5, 29.0], "elements": "O O O O O Si Si O O O O O O O Si O O Si O O O Si Si Si Si O O Si O O O Si O Si O O O O O O O Si O O O Si O Si O O Si Si O O Si O Si O O Si Si O O O Si O Si O O Si O Si Hf Hf Hf Hf Hf O O O O Hf O O Hf O Hf Hf Hf O O O O Hf O Hf O O O O O O O O O O O O O O O Hf Hf O Hf O Hf O O O Hf O Hf O O O O Hf O Hf O Hf Hf Hf O O O O O O O O O Hf O Sn O Sn Pm Pm O O O O Pm Pm O O O O Pm O Pm O O", "tags": "111011110011111000011110100010110000011011011000010000010010110001100001212121212122212122111222111222212211211212212212111122111111212212212211111111111111111111111", "positions_angstrom": [[5.479, 5.98, 11.821], [2.728, 10.079, 10.434], [2.118, 4.683, 9.925], [6.349, 4.383, 5.61], [6.805, 9.07, 8.981], [4.367, 5.115, 12.637], [1.62, 5.57, 11.22], [4.566, 3.531, 12.158], [3.03, 7.819, 5.962], [0.044, 4.913, 8.341], [0.096, 0.481, 9.529], [9.298, 3.961, 13.862], [8.084, 0.687, 9.877], [6.494, 4.096, 10.388], [10.411, 0.594, 13.095], [4.617, 9.996, 6.131], [5.6, 1.878, 5.616], [1.66, 4.864, 8.397], [2.139, 3.711, 7.365], [2.911, 5.652, 12.199], [8.051, 6.186, 11.29], [8.545, 2.627, 14.367], [2.623, 9.861, 8.858], [7.954, 4.515, 5.874], [6.662, 5.736, 10.681], [3.749, 8.804, 8.311], [10.024, 2.492, 7.296], [2.183, 3.877, 5.744], [4.247, 2.503, 9.919], [4.959, 3.397, 7.69], [1.452, 1.058, 13.296], [0.184, 4.775, 13.615], [3.728, 3.622, 5.314], [8.817, 10.15, 6.011], [9.662, 0.844, 5.279], [1.021, 2.878, 5.148], [1.15, 9.013, 8.309], [7.931, 2.808, 15.825], [6.412, 6.511, 9.246], [2.187, 6.271, 7.802], [10.569, 6.363, 13.983], [5.504, 2.957, 10.925], [5.723, 0.973, 8.089], [9.226, 8.794, 9.889], [3.098, 0.906, 8.208], [6.803, 7.678, 8.161], [1.872, 5.429, 5.335], [10.202, 9.527, 8.793], [5.679, 7.827, 6.992], [9.7, 1.412, 14.392], [5.149, 3.364, 6.062], [10.038, 2.383, 5.668], [9.385, 9.998, 7.512], [8.171, 4.303, 7.49], [5.798, 0.552, 6.507], [0.494, 4.671, 12.014], [9.48, 3.697, 8.238], [8.848, 3.365, 5.128], [0.969, 6.985, 10.917], [4.233, 8.568, 6.797], [7.769, 9.63, 10.115], [9.348, 2.964, 9.687], [7.244, 10.468, 6.127], [8.555, 5.945, 5.358], [9.135, 7.288, 6.077], [5.977, 1.459, 11.246], [4.405, 1.925, 8.411], [8.223, 7.359, 7.436], [0.26, 7.228, 6.255], [1.817, 6.752, 6.29], [8.934, 8.699, 5.276], [9.483, 1.439, 10.214], [1.547, 1.27, 22.884], [5.697, 4.823, 19.153], [4.142, 3.02, 21.799], [10.9, 7.998, 19.164], [9.39, 6.52, 21.776], [4.423, 3.054, 19.7], [3.025, 4.768, 21.504], [4.428, 6.571, 19.672], [8.27, 4.771, 21.491], [3.152, 2.93, 18.123], [5.513, 3.024, 23.273], [7.955, 10.014, 23.309], [6.807, 1.268, 22.895], [9.926, 10.046, 19.577], [4.143, 6.522, 21.796], [8.24, 3.069, 17.831], [9.388, 10.02, 21.775], [2.699, 3.017, 23.32], [6.888, 3.01, 19.366], [1.76, 6.342, 19.7], [1.62, 3.929, 17.077], [6.807, 4.77, 22.893], [10.757, 3.019, 23.251], [1.551, 4.767, 22.886], [3.501, 2.719, 15.789], [10.179, 9.519, 13.204], [1.639, 3.163, 19.493], [5.552, 1.276, 21.314], [5.552, 8.27, 21.312], [7.956, 6.52, 23.307], [2.698, 6.52, 23.313], [4.512, 8.081, 17.595], [8.271, 8.269, 21.488], [10.799, 1.273, 21.294], [9.455, 4.7, 17.589], [9.574, 6.471, 19.589], [10.8, 8.274, 21.296], [7.092, 8.616, 17.56], [4.45, 10.019, 19.526], [6.809, 8.267, 22.891], [8.228, 6.37, 17.604], [7.955, 3.021, 23.309], [1.551, 8.271, 22.884], [4.072, 4.837, 17.75], [4.14, 10.023, 21.796], [5.511, 10.023, 23.268], [6.932, 4.703, 17.545], [2.696, 10.02, 23.317], [3.367, 10.021, 17.453], [7.825, 6.821, 15.791], [5.859, 1.224, 19.259], [7.105, 10.039, 19.619], [10.758, 6.521, 23.25], [5.511, 6.521, 23.272], [9.594, 3.015, 19.564], [5.802, 8.314, 19.2], [0.825, 6.52, 17.574], [3.011, 6.722, 18.098], [6.886, 6.568, 19.191], [10.969, 4.866, 19.003], [9.388, 3.02, 21.776], [10.929, 1.488, 19.229], [3.024, 1.272, 21.501], [10.8, 4.768, 21.298], [9.776, 1.337, 17.546], [3.026, 8.273, 21.503], [5.55, 4.774, 21.313], [9.697, 8.479, 17.489], [10.755, 10.026, 23.25], [8.271, 1.269, 21.498], [7.361, 9.352, 11.648], [8.438, 10.073, 18.073], [1.86, 9.964, 15.988], [6.62, 0.345, 12.817], [4.442, 5.154, 14.246], [2.922, 4.673, 15.542], [1.261, 1.682, 15.694], [6.041, 8.201, 15.555], [4.743, 0.618, 13.42], [2.773, 6.63, 15.958], [7.008, 9.982, 14.55], [2.128, 8.644, 18.373], [5.626, 1.474, 15.581], [3.251, 1.133, 11.891], [4.538, 1.41, 17.725], [2.022, 1.126, 18.002], [1.383, 3.991, 14.395], [7.149, 1.116, 17.59], [9.65, 7.534, 12.048], [9.738, 1.367, 11.814], [0.758, 7.91, 15.728], [4.674, 10.03, 15.986], [7.283, 2.144, 13.49]]}, "notes_on_the_results": {"known_limit": "Where our DFT code holds a lanthanide's 4f shell in the core, it uses pslibrary's PAW files with an added f projector. That projector was set by agreement with VASP, so a repeat in VASP isn't wholly independent. "}, "run_times": ["melt and quench of 2 cells with the learned potential PET-MAD, 64 runs (165 atoms): 2,199 to 6,314 s each on 4 vCPUs (AMD EPYC, Intel Xeon).", "r²SCAN relaxation in our DFT code, 126 runs (165 atoms): 157 to 1,215 s each on 16 vCPUs (AMD EPYC, Intel Xeon).", "HSE06 single point in our DFT code, 4 runs (165 atoms): 413 to 1,012 s each on 16 vCPUs (AMD EPYC, Intel Xeon)."]}